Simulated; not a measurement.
{"formula": "Ba2AlGe3", "space_group": "Fmmm", "property": "Bader charges", "method": {"name": "r²SCAN, with Bader's analysis of the density", "program": "our DFT code", "known_error": "In our tests on over 100 crystals, our DFT code's and VASP's mean charges of an element differed by 0.01 e in the median, and by about 0.3 e at most, in perchlorates, where our DFT code's match a calculation with all the electrons."}, "notes": ["A Bader charge is not an oxidation state: in a salt it's usually smaller, and in an alloy it also counts how the atoms share the space.", "Our own script averages the atoms' charges, and gives any maximum of the density on a bond between two like atoms of a non-metal or metalloid to those atoms.", "Electrons between the atoms, as in an electride, count as an atom's unless the density has a maximum there."], "structure": {"cell": {"a": 8.833, "b": 10.134, "c": 15.103}, "sites": [["Ba", "8f", 0.25, 0.25, 0.25], ["Ba", "8h", 0, 0.2397, 0], ["Al", "8i", 0, 0, 0.3351], ["Ge", "8i", 0, 0, 0.1687], ["Ge", "16n", 0.2444, 0, 0.4159]], "relaxed_in": "r²SCAN", "starting_structure": "a calculated one from the Alexandria database"}, "values": {"mean_charges_e": {"Ba": 1.19, "Al": 1.06, "Ge": -1.15}, "mean_basin_volumes_Å3": {"Ba": 29.0, "Al": 16.5, "Ge": 31.5}}, "ground_state": {"method": "r²SCAN", "program": "our DFT code", "energy_above_hull_meV_per_atom": 73, "magnetic_order": "none"}, "run_times": {"this_property": ["Our DFT code, r²SCAN single point with Bader charges (12 atoms, 288 k-points): 9 s on 16 vCPUs (AMD EPYC)."]}}